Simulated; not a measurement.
{"formula": "Cs4SrNp3O12", "space_group": "Im-3m", "property": "refractive index and optical absorption", "method": {"name": "r²SCAN by independent particles, moved to HSE06's gap, without excitons, local fields, phonons or spin–orbit coupling", "program": "dft", "known_error": "We have no test on magnets, and in our tests on 54 other crystals with direct gaps over 1.2 eV, it missed the refractive index measured below the gap by 3% on average."}, "notes": ["In a magnet one shift for all transitions is crude, and those within an ion's own shell, which colour many such crystals, are missing. With Np, spin–orbit coupling could lower the edge by anything from almost nothing to about 1.2 eV, and no value from this spectrum is corrected for that. If p, d or f levels of Np form a band edge, spin–orbit coupling mixes them, which can brighten a weak or forbidden transition, though not one that parity forbids. r²SCAN misplaces the f levels of Np, so the transitions from or to them are unreliable.", "Spin–orbit coupling, which is left out, splits a partly filled f shell, and may change the gap and this spectrum markedly.", "The onsets share the error of HSE06's gap. We have no test on such magnets, and in our tests on four magnetic dioxides of actinides HSE06 missed the measured gap by 0.3 eV on average.", "The remaining notes are on the crystal's structure and ground state.", "A partly filled 5f shell has several states in r²SCAN, and a calculation can end in one that is up to 0.1 eV per atom above the lowest, with another gap and another ranking of the magnetic orders.", "The ground state's moments on neptunium are the spins alone, without the orbital moments that spin–orbit coupling brings. The real moments on neptunium, and their order, may be quite different, or they may vanish.", "r²SCAN puts the filled 5f levels of neptunium too high and the empty ones too low, so the real gap may be much wider than r²SCAN's, as it was by 1.5 to 2 eV in our tests of three dioxides.", "With spin–orbit coupling a gap in r²SCAN is usually too narrow, so it needn't be nearer the real one than the gap without.", "r²SCAN can choose the wrong magnetic order, or give one to a crystal that really has none."], "caution": "The crystal's structure or ground state is in some doubt; see the notes after the results.", "structure": {"cell": {"a": 8.853}, "sites": [["Cs", "8c", 0.25, 0.25, 0.25], ["Sr", "2a", 0, 0, 0], ["Np", "6b", 0, 0.5, 0.5], ["O", "12d", 0.25, 0, 0.5], ["O", "12e", 0.2848, 0, 0]], "relaxed_in": "r²SCAN", "starting_structure": "a calculated one from the Alexandria database"}, "values": {"refractive_index_at_long_wavelengths": 2.08, "electronic_permittivity": 4.32, "refractive_index_at_589_nm": 2.16, "abbe_number": 18, "onset_of_direct_absorption_at_1_per_μm_eV": 3.67, "onset_above_band_gap_eV": 0.4, "onset_of_direct_absorption_at_10_per_μm_eV": 3.91, "direct_absorption_at_589_nm_per_μm": 0, "efficiency_of_an_ideal_solar_cell_0.5_μm_thick_by_direct_absorption_percent": 0.6}, "ground_state": {"method": "r²SCAN", "program": "dft", "energy_above_hull_meV_per_atom": 30, "magnetic_order": "antiferromagnetic"}, "notes_on_the_results": {"notes": ["Every transition is moved up by 1.56 eV, which makes the least direct gap 3.27 eV, as in HSE06. That is also its band gap.", "The transition across r²SCAN's least direct gap is forbidden or nearly so: its Kane energy 2|p|²/m is under 0.01 eV. The first transition at that point whose mean Kane energy is 1 eV or more lies 0.64 eV higher.", "Direct absorption that is under 1 per μm, but can still matter in a thick piece, begins at the least direct gap of 3.27 eV.", "Up to 10 eV, the mean ε₂, smoothed by 0.1 eV, has peaks of 4.4 at 4.1 eV, 3.2 at 4.8 eV, 3.1 at 6.3 eV and 3.2 at 7.3 eV.", "The remaining notes are on the crystal's structure and ground state.", "The ground state's band edges weren't searched for again with spin–orbit coupling, so its gap with that may be too wide."]}, "run_times": {"this_property": ["HSE06 single point with band energies, 2 runs (40 atoms, 3×3×3 k-mesh, bands at 4 k-points, spin-polarised): 10 to 11 min each on 32 vCPUs (Intel Xeon).", "PBEsol+U single point, 2 runs (40 atoms, 4 k-points, spin-polarised): 18 to 40 s each on 4 vCPUs (Intel Xeon).", "PBEsol+U search for the lowest filling of the orbitals (40 atoms, 4 k-points, spin-polarised, light settings): 26 s on 4 vCPUs (Intel Xeon).", "r²SCAN single point with independent-particle optics, 2 runs (40 atoms, 54 k-points, spin-polarised): 81 s (1 k-point for the optics, 143 empty bands) and 41 min (220 empty bands, k·p interpolation between the k-points) on 16 vCPUs (Intel Xeon).", "Together these used 23 vCPU-hours."]}}